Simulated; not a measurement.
{"formula": "NiSc2TiO6", "space_group": "R3", "property": "electric field gradients and quadrupole couplings", "method": {"name": "r²SCAN+U (U = 2.4 eV on Ni and 1.4 eV on Ti)", "program": "our DFT code", "known_error": "In our tests on 74 crystals, none a known magnet or with a U, 83 quadrupole couplings lay typically 10% from the measured ones, but small ones can be far off, and in four salts with nearly degenerate d orbitals Fe's Mössbauer splittings were mostly 1.6 to 3 times too large."}, "notes": ["The gradients are for atoms at rest. Vzz is the tensor's principal value of largest size. A coupling is the size of eQVzz/h, for the isotope's tabulated quadrupole moment Q (Stone, IAEA, INDC(NDS)-0833, 2021). A site's number counts its element's sites in the structure's order.", "The gradient at Ni is less sure than the known error says. In our repeats of gradients over 0.3 × 10²¹ V/m² that passed our other checks, our DFT code's and VASP's sizes differed by over a quarter at 17 of 48 sites of Ni and 12 of 44 of Ir, against 4% of all others.", "The gradients are those of the magnetic state, whose order, uneven filling of the orbitals or slight distortion can give a site a gradient or an asymmetry that the structure's symmetry forbids. Where it makes a site's atoms differ, the largest is given. An NQR line leaves out the hyperfine field of that order, which would split it.", "The remaining notes are on the crystal's structure and ground state.", "In our tests on oxides of divalent Mn or Ni, the gap in r²SCAN with a U was mostly too narrow, by up to 1.8 eV.", "r²SCAN+U can choose the wrong magnetic order, or give one to a crystal that really has none."], "values": {"sites": {"Ni": {"Vzz_1e21_V_per_m2": -0.034, "asymmetry": 0.0, "isotope": "61Ni", "quadrupole_coupling_size_MHz": 0.134, "highest_NQR_line_MHz": 0.067}, "Sc1": {"Vzz_1e21_V_per_m2": 3.2, "asymmetry": 0.0, "Vzz_axis": "along c", "isotope": "45Sc", "quadrupole_coupling_size_MHz": 17.0, "highest_NQR_line_MHz": 3.65}, "Sc2": {"Vzz_1e21_V_per_m2": 1.06, "asymmetry": 0.0, "Vzz_axis": "along c", "isotope": "45Sc", "quadrupole_coupling_size_MHz": 5.65, "highest_NQR_line_MHz": 1.21}, "Ti": {"Vzz_1e21_V_per_m2": 1.42, "asymmetry": 0.0, "isotope": "49Ti", "quadrupole_coupling_size_MHz": 8.49, "highest_NQR_line_MHz": 1.82}, "O1": {"Vzz_1e21_V_per_m2": 2.51, "asymmetry": 0.77, "isotope": "17O", "quadrupole_coupling_size_MHz": 1.55, "highest_NQR_line_MHz": 0.427}, "O2": {"Vzz_1e21_V_per_m2": 3.91, "asymmetry": 0.37, "isotope": "17O", "quadrupole_coupling_size_MHz": 2.42, "highest_NQR_line_MHz": 0.707}}}, "structure": {"cell": {"a": 5.196, "c": 13.939}, "sites": [["Ni", "3a", 0, 0, 0], ["Sc", "3a", 0, 0, 0.2104], ["Sc", "3a", 0, 0, 0.7069], ["Ti", "3a", 0, 0, 0.4992], ["O", "9b", 0.0084, 0.371, 0.7697], ["O", "9b", 0.0099, 0.7124, 0.599]], "relaxed_in": "r²SCAN+U (U = 2.4 eV on Ni and 1.4 eV on Ti)", "starting_structure": "a calculated one from the Alexandria database"}, "ground_state": {"method": "r²SCAN+U", "program": "our DFT code", "energy_above_hull_meV_per_atom": 24, "magnetic_order": "antiferromagnetic"}, "run_times": {"this_property": ["Our DFT code, r²SCAN+U single point with electric field gradients (20 atoms, 196 k-points, spin-polarised): 24 s on 16 vCPUs (AMD EPYC)."]}}